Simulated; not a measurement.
{"formula": "NaCa2GaF8", "space_group": "Cmmm", "property": "effective masses", "method": {"name": "r²SCAN without spin–orbit coupling or phonons, as the bare bands' conductivity masses, averaged over each edge's carriers at 300 K", "program": "The DFT code and BoltzTraP2 26.3.1", "known_error": "We have no test on bands as narrow as its holes', whose masses depend strongly on the functional, and whose real carriers often hop as small polarons, while in our tests the electrons' masses of 12 semiconductors were 8% off HSE06's."}, "notes": ["A carrier's mass is the harmonic mean over directions.", "The distance to the next band is the least at one k-point, among the states within 0.1 eV of the edge.", "Values are capped at 50 mₑ. A heavier mass is only rough, and the interpolation's noise can make it far too light.", "Coordinates of k are in the reciprocal axes of the conventional cell.", "The remaining notes are on the crystal's structure and ground state.", "The gap of a halide in r²SCAN is typically 25 to 35% too narrow, by our tests."], "structure": {"cell": {"a": 6.955, "b": 7.047, "c": 6.918}, "sites": [["Na", "2a", 0, 0, 0], ["Ca", "4l", 0, 0.5, 0.2512], ["Ga", "2d", 0, 0, 0.5], ["F", "4g", 0.3074, 0, 0], ["F", "4h", 0.2775, 0, 0.5], ["F", "8n", 0, 0.183, 0.3002]], "relaxed_in": "r²SCAN", "starting_structure": "a calculated one from the Alexandria database"}, "values": {"electron_mass_mₑ": 0.61, "electron_masses_by_direction_mₑ": {"along b": 0.57, "along c": 0.61, "along a": 0.64}, "electron_density_of_states_mass_mₑ": 0.6, "effective_density_of_conduction_states_at_300_K_per_cm3": 1.2e+19, "conduction_bottom_at": "Γ", "distance_to_the_next_conduction_band_eV": 2.22, "hole_mass_mₑ": 15, "hole_masses_by_direction_mₑ": {"along a": 7.3, "along b": 21, "along c": "over 50"}, "hole_density_of_states_mass_mₑ": 22, "effective_density_of_valence_states_at_300_K_per_cm3": 2.6e+21, "valence_top_at": "zone-boundary point k = (0, 1, 0)", "distance_to_the_next_valence_band_eV": 0.0}, "ground_state": {"method": "r²SCAN", "program": "dft", "energy_above_hull_meV_per_atom": 47, "magnetic_order": "none"}, "notes_on_the_results": {"notes": ["Holes, whose edge lies at the zone-boundary point k = (0, 1, 0): 7.29 mₑ along a, 21.2 along b and 82 along c, with a harmonic mean of 15.3. Their density-of-states mass, with all bands and valleys, is 22.2 mₑ. At the edge's own wavevector, the next band lies 0.03 eV lower. Among the states within 0.1 eV of the edge, that vertical distance falls to zero."]}, "run_times": {"this_property": ["r²SCAN single point with band energies, 2 runs (12 atoms, 72 k-points): 24 s (bands at 62 k-points) and 26 s (bands at 77 k-points) on 4 vCPUs (Intel Xeon).", "r²SCAN single point with band energies, 3 runs (12 atoms, 72 k-points): from 9 s (bands at 320 k-points) to 27 s (bands at 279 k-points) on 16 vCPUs (Intel Xeon), summing to 51 s.", "BoltzTraP2, band interpolation and Boltzmann transport (12 atoms, 9 bands, 378 irreducible k-points): 7 s on 4 vCPUs (AMD EPYC).", "Together these used 17 vCPU-minutes."]}}